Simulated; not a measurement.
{"formula": "Zr3As2", "space_group": "Pnma", "property": "core-level shift in X-ray photoemission", "of": {"line": "Zr 3d", "reference": "zirconium, in space group 194"}, "method": {"name": "r²SCAN without spin–orbit coupling, with a core electron lifted to the Fermi level on one atom in a supercell of 60 atoms, and the valence electrons relaxed (ΔSCF). Our own script subtracts the reference crystal's result", "program": "VASP 6.6.1", "known_error": "In our tests on 43 lines of metals it missed the measured shifts by 0.3 eV on average, and Pd's and Pt's in intermetallics were about 0.6 too high."}, "notes": ["The sites of Zr are numbered as the structure lists them, and a value without a site is the mean over its atoms.", "A positive shift is a higher binding energy than the reference's. The initial-state part is from the level's depth in the ground state, and the screening part is positive where the hole is screened less well than in the reference. Satellites, vibrations and surfaces are left out.", "The level's depth is from the crystal's own cell, and the screening part from two runs of the supercell with the same settings, with the hole and without. There the hole's atom is a species of its own, and the others may have softer PAW files.", "The reference was calculated at its measured structure."], "values": {"binding_energy_from_the_fermi_level_eV": 179.17, "binding_energy_shift_eV": 0.37, "initial_state_part_eV": 0.37, "screening_part_eV": 0.0, "binding_energy_from_the_fermi_level_by_site_eV": {"Zr1": 179.32, "Zr2": 179.25, "Zr3": 178.93}, "binding_energy_shift_by_site_eV": {"Zr1": 0.52, "Zr2": 0.45, "Zr3": 0.13}, "initial_state_part_by_site_eV": {"Zr1": 0.46, "Zr2": 0.45, "Zr3": 0.19}, "screening_part_by_site_eV": {"Zr1": 0.06, "Zr2": 0.0, "Zr3": -0.06}, "counted_from": "the Fermi level", "reference_counted_from": "the Fermi level"}, "structure": {"cell": {"a": 10.59, "b": 3.763, "c": 10.144}, "sites": [["Zr", "4c", 0.0442, 0.25, 0.1257], ["Zr", "4c", 0.2154, 0.25, 0.7966], ["Zr", "4c", 0.375, 0.25, 0.0677], ["As", "4c", 0.3061, 0.25, 0.5013], ["As", "4c", 0.4723, 0.25, 0.8212]], "relaxed_in": "r²SCAN", "starting_structure": "a calculated one from the Materials Project"}, "ground_state": {"method": "r²SCAN", "program": "our DFT code", "energy_above_hull_meV_per_atom": 0, "magnetic_order": "none"}, "run_times": {"this_property": ["VASP, r²SCAN ground state with its core levels, 2 runs: 45 s (2 atoms, 5,733 k-points) and 14 min (20 atoms, 224 k-points) on 16 vCPUs (AMD EPYC).", "VASP, r²SCAN ΔSCF core-level binding energy from a ground state and a core-hole run, 4 runs: from 9.2 min (36 atoms, 48 k-points) to 19 min (60 atoms, 3×3×3 k-mesh) on 16 vCPUs, summing to 53 min.", "Together these used 18 vCPU-hours.", "Its runs, timed or not, include those on its reference."]}}